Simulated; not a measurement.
{"formula": "InGaTeSe", "space_group": "P3m1", "property": "refractive index and optical absorption", "method": {"name": "r²SCAN+rVV10 by independent particles, moved to HSE06's gap, without excitons, local fields, phonons or spin–orbit coupling", "program": "dft", "known_error": "In our tests on 54 crystals with direct gaps over 1.2 eV, it missed the refractive index measured below the gap by 3% on average, while Abbe numbers were about a quarter too high, and absorption near the edge was often only half the measured."}, "notes": ["Local fields would lower the index and the absorption most for light polarised perpendicular to its layers. In our tests on four layered semiconductors, that index less the one within the layers was 0.2 to 0.6 too high, so a large birefringence may be half the real one, and a small one many times too small or of the wrong sign. If p, d or f levels of Te form a band edge, spin–orbit coupling mixes them, which can shrink the spread between polarisations.", "Coordinates of k are in the reciprocal axes of the conventional cell."], "caution": "Some of these results are doubtful; see the notes after them.", "values": {"refractive_index_at_long_wavelengths": 3.13, "electronic_permittivity": 9.77, "refractive_index_at_589_nm": 3.4, "refractive_index_at_589_nm_by_polarisation": {"across c": 3.29, "along c": 3.63}, "birefringence_at_long_wavelengths": 0.338, "birefringence_at_589_nm": 0.336, "abbe_number": null, "onset_of_direct_absorption_at_1_per_μm_eV": 0.56, "onset_above_band_gap_eV": 0.02, "onset_of_direct_absorption_at_10_per_μm_eV": 2.26, "direct_absorption_at_589_nm_per_μm": 6.3, "efficiency_of_an_ideal_solar_cell_0.5_μm_thick_by_direct_absorption_percent": 15.6}, "structure": {"cell": {"a": 4.052, "c": 8.402}, "sites": [["In", "1a", 0, 0, 0], ["Ga", "1a", 0, 0, 0.3099], ["Te", "1b", "1/3", "2/3", 0.8202], ["Se", "1c", "2/3", "1/3", 0.4328]], "relaxed_in": "r²SCAN+rVV10", "starting_structure": "a calculated one from the Alexandria database"}, "ground_state": {"method": "r²SCAN+rVV10", "program": "dft", "energy_above_hull_meV_per_atom": 97, "magnetic_order": "none"}, "notes_on_the_results": {"notes": ["Every transition is moved up by 0.18 eV, which makes the least direct gap 0.56 eV, as in HSE06. That is also its band gap, to within 0.02 eV.", "The transition across r²SCAN+rVV10's least direct gap, at a point near k = (0.02, 0, 0.5), is allowed: its Kane energy 2|p|²/m is 1.79 eV, as a mean over polarisations (0.25 across c and 4.9 along c).", "Some polarisation reaches 1 per μm at 0.56 eV, and at 0.81 eV all of them do, a spread of 0.25 eV. By axis, it is first reached at 0.81 eV across c and 0.56 eV along c.", "Up to 8 eV, the mean ε₂, smoothed by 0.1 eV, has peaks of 1.9 at 0.7 eV, 23 at 4.7 eV and 5.4 at 7.4 eV.", "Light of 589 nm lies above the direct gap, so the index there is the real part of a complex one, which we haven't tested and which can change fast with the wavelength. The mean index rises by 0.0628 from 656 to 486 nm, for an Abbe number of 38.3, which doesn't count, since the crystal absorbs at or near those wavelengths.", "Sunlight (AM1.5G) offers 65.2 mA/cm² above the band gap of 0.54 eV, of which a film 500 nm thick on a mirror, with no reflection at its front, absorbs 60.7. With only the radiative loss of a perfect absorber with that gap, a film's efficiency would be 15.6%.", "Spin–orbit coupling, which is left out, narrows the least direct gap by 0.09 eV, and may move the onsets by as much.", "The onsets share the error of HSE06's gap. In our tests on 27 semiconductors to which it gave under 1 eV, HSE06 missed the measured gap by 0.2 eV on average.", "The remaining notes are on the crystal's structure and ground state.", "In r²SCAN+rVV10, a gap as narrow as this crystal's is often half the real one, or less."]}, "run_times": {"this_property": ["HSE06 single point with band energies (4 atoms, 196 k-points, bands at 2 k-points): 27 s on 16 vCPUs (AMD EPYC).", "r²SCAN+rVV10 single point with independent-particle optics (4 atoms, 375 k-points, 51 bands, k·p interpolation between the k-points): 15 s on 4 vCPUs (AMD EPYC).", "r²SCAN+rVV10 single point with independent-particle optics (4 atoms, 375 k-points, 1 k-point for the optics, 6 empty bands): 11 s on 4 vCPUs (AMD EPYC).", "Together these used 8.9 vCPU-minutes."]}}